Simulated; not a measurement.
{"material": "amorphous Si₀.₈Nb₀.₂O₂.₁ on Si", "family": "amorphous insulators on silicon, germanium and other cubic channels", "design": {"channel": "Si", "host": "Si", "guest": "Nb", "share": 0.2, "nitrogen": 0}, "what": "one periodic stack of amorphous Si₀.₈Nb₀.₂O₂.₁ and Si(001), with two interfaces", "formula": "Nb8O100Si120", "method": "A stack is periodic, with two abrupt interfaces on Si(001), and has no native oxide, interlayer, hydrogen or fixed charge. The insulator has just enough extra anions to take the electrons of the faces' cut bonds. The insulator was melted and quenched between the faces by the learned potential PET-MAD, with every mass set to 25 u, under restraints that keep the channel whole, its back bonds free of anions, the anions apart and the film unpolarised. Then r²SCAN relaxed it for up to about eight steps at one k-point, with the channel's inner planes held, and lined up the two sides by the potentials at their atoms. The insulator's edges are medians over 6 cells of the glass alone, which PET-MAD quenched and r²SCAN relaxed. They are from PBE0 with 1/ε∞ of exact exchange, in one snapshot of PET-MAD's zero-point and 300 K vibrations. The channel's edges are HSE06's at r²SCAN's lattice, with the valence edge raised as spin–orbit coupling raises r²SCAN's. The code is our DFT code, but for the channel's lattice and spin–orbit shift and the glass's ε∞, which are VASP's.", "check_against_measurements": {"summary": "This method failed its check, against internal photoemission from one group on 12 channels and photoemission from seven groups on silicon. Between channels, a change in the insulator's conduction edge over the channel's valence edge was 0.68 eV off (root mean square), where 0.5 was allowed and predicting no change gives 0.70. A change of insulator was 0.69 eV off for electrons, against 0.64, and 0.87 for holes, against 0.92. Without silica, both were about twice as far off as predicting no change. Against internal photoemission, the conduction edges of insulators other than silica lay 0.5 eV too low on silicon, on average, and 0.5 eV too high on germanium. Barriers for holes were 0.7 eV too high on average, and Al₂O₃'s and HfO₂'s on silicon 0.9 to 2.3 eV too high. Nine of the alloy channels weren't compared, SiGe among them. The channel's gap, which the barrier for electrons subtracts, is unchecked, as are the density, the permittivity and the bonds.", "properties": {}}, "caveats": ["The potential feels no long-range field, and it sets where the ions near the interface end up, and so the interface's dipole. Melting eight pairs again in r²SCAN moved their mean barriers by up to 0.7 eV, and the standard errors leave that out.", "A stack has a gap if r²SCAN gives it over 0.3 eV at its one k-point. The others are averaged in, and the mean is unsound if they are the majority.", "By our own rule, a cell is partly crystallised if its cations' strongest Bragg peak is over half a perfect crystal's. Glassy ones have 0.15 to 0.4 of it, and some lie between.", "The hybrid's gaps of these glasses can miss those of real films by about 2 eV either way. Silica's is 9.9 eV against a measured 8.9 (Afanas'ev and Stesmans, 2000)."], "against_photoemission": "This very pair wasn't compared. In the check's SiO₂ on Si, the insulator's conduction edge over the channel's valence edge is 0.11 eV below the median of 3 series of measurements (whose values span 0.2 eV), and the barrier for holes is 1.13 eV above the median of 5 series of measurements (whose values span 0.5 eV). This design may miss by another amount.", "this_stack": {"electron_barrier_ev": 1.66, "hole_barrier_ev": 4.747, "r2scan_gap_at_one_k_point_ev": 0.58}, "mean_of_all_stacks": {"electron_barrier_ev": null, "hole_barrier_ev": null, "percent_with_a_gap": 40.0}, "partly_crystallised": false, "strongest_bragg_peak_of_the_cations": 0.191, "mean_atom_of_the_channel_faces": {"bonds_to_insulator_anions": 2.0, "bonds_to_insulator_cations": 0.0, "bonds_along_the_face": 0.0, "share_with_under_four_bonds": 0.0}, "largest_force_left_ev_angstrom": 0.111, "quench_ps": 13.8, "structure_from_learned_potential": {"lattice_angstrom": [[10.88, 0.0, 0.0], [0.0, 10.88, 0.0], [0.0, 0.0, 32.912]], "sites_fractional": [["Si", 0.0398, 0.0221, 0.4117], ["Si", 0.2269, 0.2368, 0.402], ["Si", 0.9617, 0.4917, 0.4149], ["Si", 0.2655, 0.7811, 0.4092], ["Si", 0.4745, 0.9818, 0.4144], ["Si", 0.7704, 0.2666, 0.4204], ["Si", 0.51, 0.5261, 0.4158], ["Si", 0.7282, 0.7214, 0.4136], ["Si", 0.11, 0.3862, 0.3716], ["Si", 0.3754, 0.1209, 0.369], ["Si", 0.1288, 0.8821, 0.3666], ["Si", 0.3714, 0.6276, 0.3727], ["Si", 0.6196, 0.371, 0.3779], ["Si", 0.8738, 0.1219, 0.3774], ["Si", 0.6245, 0.8757, 0.3759], ["Si", 0.8661, 0.6249, 0.3694], ["Si", 0.9926, 0.2489, 0.3318], ["Si", 0.2535, 0.0019, 0.3269], ["Si", 0.9983, 0.7495, 0.3304], ["Si", 0.2473, 0.5012, 0.3314], ["Si", 0.5026, 0.2513, 0.3318], ["Si", 0.7503, 0.9995, 0.3336], ["Si", 0.501, 0.7516, 0.3317], ["Si", 0.7429, 0.4928, 0.3312], ["Si", 0.125, 0.125, 0.2892], ["Si", 0.375, 0.375, 0.2892], ["Si", 0.125, 0.625, 0.2892], ["Si", 0.375, 0.875, 0.2892], ["Si", 0.625, 0.125, 0.2892], ["Si", 0.875, 0.375, 0.2892], ["Si", 0.625, 0.625, 0.2892], ["Si", 0.875, 0.875, 0.2892], ["Si", 0.0, 0.0, 0.2479], ["Si", 0.25, 0.25, 0.2479], ["Si", 0.0, 0.5, 0.2479], ["Si", 0.25, 0.75, 0.2479], ["Si", 0.5, 0.0, 0.2479], ["Si", 0.75, 0.25, 0.2479], ["Si", 0.5, 0.5, 0.2479], ["Si", 0.75, 0.75, 0.2479], ["Si", 0.125, 0.375, 0.2066], ["Si", 0.375, 0.125, 0.2066], ["Si", 0.125, 0.875, 0.2066], ["Si", 0.375, 0.625, 0.2066], ["Si", 0.625, 0.375, 0.2066], ["Si", 0.875, 0.125, 0.2066], ["Si", 0.625, 0.875, 0.2066], ["Si", 0.875, 0.625, 0.2066], ["Si", 0.0, 0.25, 0.1653], ["Si", 0.25, 0.0, 0.1653], ["Si", 0.0, 0.75, 0.1653], ["Si", 0.25, 0.5, 0.1653], ["Si", 0.5, 0.25, 0.1653], ["Si", 0.75, 0.0, 0.1653], ["Si", 0.5, 0.75, 0.1653], ["Si", 0.75, 0.5, 0.1653], ["Si", 0.125, 0.125, 0.124], ["Si", 0.375, 0.375, 0.124], ["Si", 0.125, 0.625, 0.124], ["Si", 0.375, 0.875, 0.124], ["Si", 0.625, 0.125, 0.124], ["Si", 0.875, 0.375, 0.124], ["Si", 0.625, 0.625, 0.124], ["Si", 0.875, 0.875, 0.124], ["Si", 0.0044, 0.9953, 0.0844], ["Si", 0.2516, 0.2497, 0.0844], ["Si", 0.9965, 0.5052, 0.0812], ["Si", 0.246, 0.7516, 0.0811], ["Si", 0.4975, 0.0037, 0.0827], ["Si", 0.7478, 0.2536, 0.0826], ["Si", 0.4986, 0.5024, 0.0821], ["Si", 0.7492, 0.7509, 0.0819], ["Si", 0.1282, 0.3756, 0.0446], ["Si", 0.3771, 0.1319, 0.0416], ["Si", 0.1212, 0.8755, 0.0385], ["Si", 0.3716, 0.6286, 0.0401], ["Si", 0.6242, 0.3773, 0.0401], ["Si", 0.8794, 0.1234, 0.0471], ["Si", 0.6239, 0.8827, 0.0422], ["Si", 0.8738, 0.6308, 0.0373], ["Si", 0.0194, 0.23, 0.0075], ["Si", 0.2274, 0.0305, 0.0029], ["Si", 0.9704, 0.7822, 0.9949], ["Si", 0.2729, 0.4708, 0.0028], ["Si", 0.4857, 0.27, 0.9978], ["Si", 0.7706, 0.9934, 0.0048], ["Si", 0.512, 0.7467, 0.0014], ["Si", 0.7163, 0.5313, 0.9997], ["O", 0.6545, 0.8956, 0.6605], ["Nb", 0.449, 0.7522, 0.8995], ["O", 0.6083, 0.5067, 0.719], ["O", 0.3142, 0.1635, 0.9053], ["Si", 0.8949, 0.6677, 0.4855], ["Si", 0.7436, 0.3234, 0.8742], ["Si", 0.0787, 0.3678, 0.6975], ["O", 0.8488, 0.5027, 0.6805], ["O", 0.433, 0.7097, 0.841], ["Si", 0.6231, 0.1754, 0.5721], ["O", 0.7108, 0.0869, 0.9727], ["Si", 0.2254, 0.5419, 0.9144], ["O", 0.4751, 0.2537, 0.4924], ["O", 0.526, 0.8745, 0.5916], ["O", 0.3411, 0.0591, 0.5069], ["O", 0.1919, 0.2871, 0.4937], ["Nb", 0.8368, 0.2006, 0.6865], ["O", 0.2214, 0.3373, 0.7028], ["O", 0.8282, 0.6354, 0.8962], ["Si", 0.8898, 0.5085, 0.7285], ["O", 0.3795, 0.3744, 0.9884], ["Si", 0.3191, 0.3886, 0.6704], ["O", 0.1353, 0.8127, 0.8677], ["O", 0.4469, 0.5347, 0.6063], ["O", 0.4529, 0.3505, 0.686], ["Si", 0.0999, 0.8354, 0.4782], ["Si", 0.8189, 0.2574, 0.5113], ["Si", 0.7986, 0.5108, 0.5545], ["O", 0.4695, 0.7949, 0.956], ["O", 0.8658, 0.8889, 0.9865], ["O", 0.5516, 0.3057, 0.5812], ["O", 0.3119, 0.6679, 0.9129], ["Si", 0.849, 0.0058, 0.8871], ["O", 0.998, 0.2462, 0.7057], ["Si", 0.7059, 0.5602, 0.9083], ["O", 0.8025, 0.7452, 0.456], ["O", 0.6308, 0.0955, 0.6136], ["O", 0.0455, 0.7955, 0.7542], ["O", 0.8261, 0.6286, 0.5266], ["Si", 0.3831, 0.8828, 0.609], ["O", 0.2238, 0.9052, 0.8079], ["O", 0.0999, 0.2697, 0.9066], ["O", 0.8759, 0.3436, 0.8954], ["O", 0.05, 0.4183, 0.6507], ["Si", 0.3642, 0.034, 0.9213], ["O", 0.1369, 0.106, 0.5447], ["O", 0.8518, 0.041, 0.8388], ["O", 0.3184, 0.4454, 0.893], ["Si", 0.7042, 0.8717, 0.7053], ["Nb", 0.5069, 0.1834, 0.8055], ["O", 0.8513, 0.2949, 0.6372], ["O", 0.878, 0.5046, 0.5966], ["O", 0.2885, 0.951, 0.5795], ["O", 0.6117, 0.0419, 0.8151], ["O", 0.8185, 0.4088, 0.756], ["Si", 0.5953, 0.3913, 0.6876], ["Nb", 0.763, 0.0165, 0.7889], ["O", 0.1353, 0.1344, 0.4229], ["Si", 0.4779, 0.1041, 0.4984], ["O", 0.9648, 0.56, 0.4594], ["Si", 0.5458, 0.6422, 0.721], ["O", 0.7342, 0.4958, 0.9518], ["O", 0.1458, 0.0653, 0.8627], ["O", 0.6773, 0.2731, 0.6981], ["O", 0.3762, 0.1394, 0.7813], ["Nb", 0.1182, 0.7581, 0.8046], ["O", 0.9862, 0.6871, 0.8309], ["O", 0.6722, 0.4539, 0.8764], ["O", 0.0354, 0.4748, 0.7291], ["O", 0.3707, 0.8778, 0.4259], ["O", 0.9494, 0.2878, 0.9681], ["O", 0.3147, 0.3224, 0.43], ["O", 0.2908, 0.3378, 0.625], ["O", 0.027, 0.9432, 0.4536], ["O", 0.8351, 0.8577, 0.7846], ["O", 0.6036, 0.2899, 0.7726], ["O", 0.454, 0.6434, 0.7602], ["O", 0.165, 0.5782, 0.5916], ["O", 0.4265, 0.9782, 0.6457], ["O", 0.5082, 0.0199, 0.9231], ["O", 0.2028, 0.5131, 0.9615], ["O", 0.0154, 0.7314, 0.9509], ["Si", 0.9032, 0.4349, 0.6391], ["O", 0.0788, 0.3377, 0.5608], ["O", 0.4661, 0.284, 0.851], ["Si", 0.3876, 0.6219, 0.8032], ["O", 0.4464, 0.496, 0.4601], ["O", 0.5883, 0.6544, 0.9049], ["O", 0.5369, 0.2172, 0.956], ["O", 0.1214, 0.131, 0.9903], ["O", 0.299, 0.5378, 0.6678], ["O", 0.5536, 0.0873, 0.5396], ["O", 0.2327, 0.2908, 0.8415], ["Nb", 0.2134, 0.432, 0.5822], ["O", 0.5274, 0.0406, 0.4571], ["Si", 0.3909, 0.6262, 0.6423], ["O", 0.7134, 0.9945, 0.9046], ["O", 0.6337, 0.4389, 0.6425], ["Si", 0.7524, 0.2988, 0.7786], ["O", 0.9155, 0.873, 0.8909], ["O", 0.1796, 0.7457, 0.4483], ["O", 0.8652, 0.6362, 0.7505], ["Si", 0.1944, 0.1989, 0.878], ["O", 0.7445, 0.2313, 0.4686], ["O", 0.9254, 0.108, 0.913], ["Nb", 0.9812, 0.7136, 0.8922], ["O", 0.6157, 0.6412, 0.9941], ["O", 0.3381, 0.9265, 0.8846], ["O", 0.3898, 0.4784, 0.8163], ["O", 0.188, 0.8866, 0.5125], ["O", 0.7555, 0.1943, 0.5506], ["O", 0.8729, 0.3746, 0.4235], ["O", 0.8399, 0.0517, 0.6711], ["Si", 0.3514, 0.3793, 0.8503], ["Si", 0.5681, 0.4466, 0.5987], ["Si", 0.5701, 0.9672, 0.6288], ["Si", 0.0906, 0.2345, 0.5253], ["O", 0.0988, 0.5733, 0.8929], ["O", 0.9579, 0.2095, 0.5047], ["O", 0.6392, 0.7541, 0.7273], ["O", 0.3329, 0.7492, 0.6228], ["O", 0.6825, 0.9832, 0.7371], ["O", 0.7704, 0.2964, 0.827], ["O", 0.8155, 0.1695, 0.7619], ["O", 0.8498, 0.834, 0.7052], ["O", 0.62, 0.6238, 0.426], ["O", 0.8234, 0.4008, 0.5226], ["Si", 0.239, 0.0018, 0.5369], ["O", 0.6551, 0.5166, 0.5668], ["O", 0.2875, 0.9854, 0.9598], ["O", 0.3208, 0.4468, 0.5354], ["O", 0.4882, 0.6697, 0.6765], ["O", 0.2398, 0.6433, 0.7964], ["Nb", 0.3516, 0.3681, 0.485], ["Si", 0.6313, 0.1086, 0.9303], ["Si", 0.8978, 0.7794, 0.7476], ["O", 0.6733, 0.2143, 0.8965], ["Si", 0.9596, 0.2498, 0.9208], ["Si", 0.2113, 0.9346, 0.8557], ["O", 0.9994, 0.7576, 0.5019]]}, "structure_after_r2scan": {"lattice_angstrom": [[10.88, 0.0, 0.0], [0.0, 10.88, 0.0], [0.0, 0.0, 32.912]], "sites_fractional": [["Si", 0.0414, 0.0203, 0.412], ["Si", 0.2269, 0.2346, 0.4016], ["Si", 0.9612, 0.4892, 0.4137], ["Si", 0.2659, 0.7803, 0.4093], ["Si", 0.4735, 0.9809, 0.4132], ["Si", 0.7723, 0.264, 0.4196], ["Si", 0.5117, 0.524, 0.4149], ["Si", 0.7278, 0.7195, 0.413], ["Si", 0.111, 0.3853, 0.3716], ["Si", 0.3749, 0.1199, 0.3684], ["Si", 0.1282, 0.8799, 0.3669], ["Si", 0.371, 0.626, 0.3731], ["Si", 0.6198, 0.3688, 0.3779], ["Si", 0.8752, 0.1193, 0.3775], ["Si", 0.6252, 0.8754, 0.3759], ["Si", 0.8658, 0.6241, 0.3689], ["Si", 0.993, 0.2484, 0.3317], ["Si", 0.2521, 0.0003, 0.3268], ["Si", 0.998, 0.7488, 0.33], ["Si", 0.2473, 0.5007, 0.3312], ["Si", 0.5022, 0.2505, 0.3313], ["Si", 0.7506, 0.999, 0.3331], ["Si", 0.5003, 0.751, 0.3318], ["Si", 0.7424, 0.4917, 0.3309], ["Si", 0.125, 0.125, 0.2892], ["Si", 0.375, 0.375, 0.2892], ["Si", 0.125, 0.625, 0.2892], ["Si", 0.375, 0.875, 0.2892], ["Si", 0.625, 0.125, 0.2892], ["Si", 0.875, 0.375, 0.2892], ["Si", 0.625, 0.625, 0.2892], ["Si", 0.875, 0.875, 0.2892], ["Si", 0.0, 0.0, 0.2479], ["Si", 0.25, 0.25, 0.2479], ["Si", 0.0, 0.5, 0.2479], ["Si", 0.25, 0.75, 0.2479], ["Si", 0.5, 0.0, 0.2479], ["Si", 0.75, 0.25, 0.2479], ["Si", 0.5, 0.5, 0.2479], ["Si", 0.75, 0.75, 0.2479], ["Si", 0.125, 0.375, 0.2066], ["Si", 0.375, 0.125, 0.2066], ["Si", 0.125, 0.875, 0.2066], ["Si", 0.375, 0.625, 0.2066], ["Si", 0.625, 0.375, 0.2066], ["Si", 0.875, 0.125, 0.2066], ["Si", 0.625, 0.875, 0.2066], ["Si", 0.875, 0.625, 0.2066], ["Si", 0.0, 0.25, 0.1653], ["Si", 0.25, 0.0, 0.1653], ["Si", 0.0, 0.75, 0.1653], ["Si", 0.25, 0.5, 0.1653], ["Si", 0.5, 0.25, 0.1653], ["Si", 0.75, 0.0, 0.1653], ["Si", 0.5, 0.75, 0.1653], ["Si", 0.75, 0.5, 0.1653], ["Si", 0.125, 0.125, 0.124], ["Si", 0.375, 0.375, 0.124], ["Si", 0.125, 0.625, 0.124], ["Si", 0.375, 0.875, 0.124], ["Si", 0.625, 0.125, 0.124], ["Si", 0.875, 0.375, 0.124], ["Si", 0.625, 0.625, 0.124], ["Si", 0.875, 0.875, 0.124], ["Si", 0.0068, 0.9934, 0.0836], ["Si", 0.2498, 0.2508, 0.0836], ["Si", 0.0006, 0.5017, 0.0807], ["Si", 0.2486, 0.7489, 0.0812], ["Si", 0.4997, 0.0008, 0.0831], ["Si", 0.751, 0.2497, 0.0823], ["Si", 0.5046, 0.4965, 0.0821], ["Si", 0.7528, 0.7476, 0.0824], ["Si", 0.1292, 0.3754, 0.0406], ["Si", 0.3758, 0.1274, 0.0427], ["Si", 0.1252, 0.8716, 0.0374], ["Si", 0.3778, 0.6243, 0.0416], ["Si", 0.6276, 0.3681, 0.0381], ["Si", 0.8825, 0.1216, 0.0455], ["Si", 0.6284, 0.8793, 0.043], ["Si", 0.878, 0.6272, 0.0374], ["Si", 0.0216, 0.2249, 0.0042], ["Si", 0.2312, 0.0275, 0.0022], ["Si", 0.9744, 0.777, 0.9945], ["Si", 0.2856, 0.4702, 0.0021], ["Si", 0.4833, 0.2564, 0.9977], ["Si", 0.7752, 0.9858, 0.0047], ["Si", 0.5209, 0.7389, 0.0031], ["Si", 0.7233, 0.5253, 0.0], ["O", 0.6772, 0.87, 0.6542], ["Nb", 0.4891, 0.775, 0.8998], ["O", 0.6071, 0.4882, 0.718], ["O", 0.318, 0.1667, 0.9035], ["Si", 0.8954, 0.6632, 0.4847], ["Si", 0.7357, 0.3128, 0.8738], ["Si", 0.0828, 0.3488, 0.6961], ["O", 0.8524, 0.4824, 0.6811], ["O", 0.4757, 0.7291, 0.8406], ["Si", 0.6289, 0.1611, 0.5708], ["O", 0.7129, 0.0703, 0.9703], ["Si", 0.2631, 0.5598, 0.9139], ["O", 0.4723, 0.2482, 0.4944], ["O", 0.5325, 0.8562, 0.5884], ["O", 0.3429, 0.0469, 0.5075], ["O", 0.1972, 0.2768, 0.4944], ["Nb", 0.8413, 0.1845, 0.6832], ["O", 0.2258, 0.3188, 0.7002], ["O", 0.8567, 0.6085, 0.8928], ["Si", 0.895, 0.4899, 0.7289], ["O", 0.3837, 0.366, 0.9865], ["Si", 0.3224, 0.3717, 0.6675], ["O", 0.1278, 0.8312, 0.8631], ["O", 0.4532, 0.5204, 0.6063], ["O", 0.457, 0.3317, 0.6821], ["Si", 0.1002, 0.833, 0.4791], ["Si", 0.8247, 0.247, 0.5103], ["Si", 0.803, 0.5003, 0.5535], ["O", 0.4893, 0.7942, 0.9575], ["O", 0.8693, 0.8826, 0.9853], ["O", 0.5574, 0.2902, 0.5818], ["O", 0.3503, 0.6823, 0.9075], ["Si", 0.8505, 0.9912, 0.8837], ["O", 0.0014, 0.2268, 0.7031], ["Si", 0.7255, 0.556, 0.9078], ["O", 0.8023, 0.7414, 0.4557], ["O", 0.6404, 0.076, 0.6112], ["O", 0.0664, 0.7722, 0.7515], ["O", 0.8285, 0.6186, 0.5258], ["Si", 0.3924, 0.8671, 0.6082], ["O", 0.2355, 0.9028, 0.804], ["O", 0.101, 0.2674, 0.9017], ["O", 0.8756, 0.3243, 0.8895], ["O", 0.0527, 0.4045, 0.6501], ["Si", 0.3641, 0.0349, 0.9189], ["O", 0.144, 0.1017, 0.5476], ["O", 0.8502, 0.0243, 0.8352], ["O", 0.3496, 0.4508, 0.8961], ["Si", 0.7282, 0.8489, 0.6992], ["Nb", 0.5118, 0.172, 0.8056], ["O", 0.8565, 0.2806, 0.6348], ["O", 0.8795, 0.4949, 0.5966], ["O", 0.2968, 0.9421, 0.5808], ["O", 0.6127, 0.023, 0.8081], ["O", 0.8167, 0.397, 0.7575], ["Si", 0.5985, 0.3749, 0.6857], ["Nb", 0.7674, 0.9995, 0.7842], ["O", 0.1371, 0.1321, 0.4232], ["Si", 0.477, 0.0984, 0.4981], ["O", 0.968, 0.5581, 0.4581], ["Si", 0.5579, 0.629, 0.7197], ["O", 0.7498, 0.4949, 0.9519], ["O", 0.1589, 0.0827, 0.8526], ["O", 0.6826, 0.2582, 0.6959], ["O", 0.3718, 0.1355, 0.7866], ["Nb", 0.1376, 0.751, 0.8035], ["O", 0.0103, 0.6721, 0.8295], ["O", 0.6752, 0.4487, 0.8781], ["O", 0.0388, 0.45, 0.7294], ["O", 0.3705, 0.8776, 0.4258], ["O", 0.9502, 0.2723, 0.9633], ["O", 0.3161, 0.3172, 0.4302], ["O", 0.292, 0.3247, 0.622], ["O", 0.0302, 0.9423, 0.4544], ["O", 0.8554, 0.8468, 0.7801], ["O", 0.5966, 0.2725, 0.7674], ["O", 0.4807, 0.6461, 0.7617], ["O", 0.164, 0.5681, 0.5932], ["O", 0.4451, 0.9546, 0.6456], ["O", 0.5087, 0.9996, 0.916], ["O", 0.2348, 0.5359, 0.961], ["O", 0.0203, 0.7284, 0.9497], ["Si", 0.9063, 0.4216, 0.6383], ["O", 0.0777, 0.3324, 0.5599], ["O", 0.4837, 0.2807, 0.8505], ["Si", 0.422, 0.633, 0.8065], ["O", 0.4505, 0.4908, 0.4593], ["O", 0.6237, 0.6686, 0.9048], ["O", 0.5209, 0.1819, 0.957], ["O", 0.1255, 0.1263, 0.988], ["O", 0.3034, 0.5213, 0.6669], ["O", 0.5572, 0.076, 0.5381], ["O", 0.2527, 0.3131, 0.8421], ["Nb", 0.2136, 0.4248, 0.5806], ["O", 0.5259, 0.0408, 0.4558], ["Si", 0.3955, 0.6115, 0.6422], ["O", 0.7135, 0.9858, 0.901], ["O", 0.6412, 0.4271, 0.6415], ["Si", 0.7445, 0.2843, 0.7767], ["O", 0.907, 0.8547, 0.8885], ["O", 0.1828, 0.7458, 0.4493], ["O", 0.8791, 0.621, 0.7495], ["Si", 0.2055, 0.2095, 0.8738], ["O", 0.7489, 0.2244, 0.4677], ["O", 0.9338, 0.0923, 0.9078], ["Nb", 0.9979, 0.7072, 0.8909], ["O", 0.6187, 0.6304, 0.9937], ["O", 0.3321, 0.935, 0.8814], ["O", 0.43, 0.4909, 0.8215], ["O", 0.1831, 0.8808, 0.5155], ["O", 0.7603, 0.1829, 0.5492], ["O", 0.874, 0.3724, 0.4241], ["O", 0.8476, 0.0356, 0.6677], ["Si", 0.3794, 0.3881, 0.8525], ["Si", 0.5739, 0.4324, 0.5979], ["Si", 0.5848, 0.9447, 0.6256], ["Si", 0.0947, 0.2256, 0.5255], ["O", 0.1358, 0.5889, 0.8919], ["O", 0.9634, 0.1968, 0.5043], ["O", 0.6646, 0.7297, 0.7204], ["O", 0.34, 0.7343, 0.6217], ["O", 0.7004, 0.9599, 0.7311], ["O", 0.7426, 0.2775, 0.8258], ["O", 0.8138, 0.1578, 0.7603], ["O", 0.8742, 0.8134, 0.7011], ["O", 0.6206, 0.6218, 0.4258], ["O", 0.8319, 0.3898, 0.5225], ["Si", 0.242, 0.9941, 0.5388], ["O", 0.6589, 0.5022, 0.5655], ["O", 0.2966, 0.9866, 0.9591], ["O", 0.3202, 0.4461, 0.5347], ["O", 0.4886, 0.6569, 0.6772], ["O", 0.2725, 0.6479, 0.8016], ["Nb", 0.3526, 0.3656, 0.4845], ["Si", 0.6301, 0.0923, 0.9293], ["Si", 0.9185, 0.7625, 0.7447], ["O", 0.6688, 0.2089, 0.8998], ["Si", 0.9629, 0.2361, 0.9159], ["Si", 0.2144, 0.9457, 0.8502], ["O", 0.9984, 0.7534, 0.5016]]}, "definitions": "The barrier for holes is the channel's valence edge less the insulator's, and that for electrons is the insulator's conduction edge less the channel's. By our own rule, the glass's valence edge passes over one filled level for every 20 anions, which in oxides usually puts it 0.2 to 0.7 eV under the highest, and with nitrogen can put it further. Its conduction edge passes over up to as many empty levels that are spread over fewer than ten atoms.", "notes_on_the_results": {"why_null": "Most of this design's stacks have no gap, so charge can cross their interfaces and pin the line-up. The mean barriers are left null, as are those of each stack with no gap."}, "run_times": ["r²SCAN and HSE06 on the channel's crystal in our DFT code (8 atoms): 26 s on 16 vCPUs (Intel Xeon).", "melt, quench and vibrations of the glass with PET-MAD, 6 runs (124 atoms): 2,899 to 3,081 s each on 4 vCPUs (AMD EPYC).", "r²SCAN relaxation of the glass in our DFT code, 6 runs (124 atoms): 140 to 520 s each on 16 vCPUs (AMD EPYC, Intel Xeon).", "levels of the glass in our DFT code, once with HSE06 and twice with dielectric-dependent PBE0, 6 runs (124 atoms): 265 to 949 s each on 16 vCPUs (AMD EPYC, Intel Xeon).", "melt and quench of the insulator on the channel with PET-MAD, 10 runs (228 atoms): 912 to 1,240 s each on 16 vCPUs (AMD EPYC).", "r²SCAN relaxation of the stack in our DFT code, 10 runs (228 atoms): 105 to 507 s each on 16 vCPUs (AMD EPYC, Intel Xeon)."]}